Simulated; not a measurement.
{"formula": "BaPtAs", "space_group": "P2_13", "property": "surface energy and work function", "of": {"face": "(1 1 0)", "termination": "Ba, with BaPtAs at 1.08 Å beneath it as cut"}, "method": {"name": "r²SCAN+rVV10 on a slab", "program": "dft", "known_error": "In our r²SCAN tests, work functions were 0.2 eV too low on average and up to 0.7 (37 faces of 16 crystals), and five elements' mean surface energies within 21% of measurement; compounds' are untested."}, "notes": ["The surface stress is rough: in our test on one face of a metal, it went from 0.8 to 1.9 N/m with the mesh and the thickness.", "The cut breaks 6.2 Ba–As (3.33 Å) and 3.1 Pt–As (2.44 Å) bonds per nm², for the two new faces together.", "The slab is bare and stoichiometric. A learned potential (PET-OMat) chose its cut and starting positions, from which r²SCAN+rVV10 relaxed it. A reconstruction may have been missed, and no other thickness was tried.", "The values leave out spin–orbit coupling."], "caution": "The crystal's structure or ground state is in some doubt; see the notes after the results.", "structure": {"cell": {"a": 6.728}, "sites": [["Ba", "4a", 0.1132, 0.1132, 0.1132], ["Pt", "4a", 0.4034, 0.4034, 0.4034], ["As", "4a", 0.8287, 0.8287, 0.8287]], "relaxed_in": "r²SCAN+rVV10", "starting_structure": "a calculated one from the Materials Project", "slab": {"atoms": 36, "thickness_A": 14.3, "surface_cell": {"a": 6.73, "b": 9.52, "gamma": 90.0}}}, "values": {"surface_energy_J_per_m2": 0.87, "work_function_eV": 2.12, "tensile_surface_stress_averaged_over_directions_N_per_m": 0.6, "outer_atoms_move_out_from_slab_middle_A": {"Ba": -0.21}}, "ground_state": {"method": "r²SCAN+rVV10", "program": "dft", "energy_above_hull_meV_per_atom": 0, "magnetic_order": "none"}, "notes_on_the_results": {"notes": ["The remaining notes are on the crystal's structure and ground state.", "Only estimates put some other structures of this formula higher, so one may still be lower. They rest partly on a stored DFT result in the DFT code's r²SCAN, shifted by a fit to the scale of the DFT code's r²SCAN+rVV10, and partly on a structure that a learned potential relaxed, and DFT didn't."]}, "run_times": {"this_property": ["The learned potential PET-OMat, first guess at the structure, which DFT may not use (12 atoms): 9 s on 4 vCPUs (Intel Xeon).", "The learned potential PET-OMat, screening and relaxations of candidate slabs, 3 runs (at most 112 atoms): from 37 s (1 face) to 2.1 min (9 faces) on 16 vCPUs (Intel Xeon), summing to 3.5 min.", "r²SCAN+rVV10 relaxation in a fixed cell, 4 runs (cell with vacuum, 5 steps): from 76 s (24 atoms, 36 k-points) to 2.0 min (48 atoms, 18 k-points) on 16 vCPUs (AMD EPYC), summing to 6.0 min.", "r²SCAN+rVV10 single point, 7 runs: from 38 s (12 atoms, 810 k-points) to 2.3 min (48 atoms, 36 k-points, cell with vacuum) on 16 vCPUs (AMD EPYC), summing to 8.9 min.", "Together these used 4.9 vCPU-hours.", "These runs were for 4 cuts of its faces together."]}}